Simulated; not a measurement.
{"formula": "Sr2Rh2Zn15", "space_group": "R-3m", "property": "optical response and colour of a metal", "method": {"name": "r²SCAN", "program": "dft", "known_error": "In our tests on 21 metals, its reflectance near 633 nm missed the measured one by 4 percentage points in the median, but by 19 to 28 in copper, TiN and AuAl₂, and in an earlier test by 38 in VN."}, "notes": ["The spectrum is that of independent particles, without local fields or spin–orbit coupling. The free electrons' damping isn't calculated, but taken as 0.1 eV. The transitions between bands are smeared by 0.1 eV, and their lifetimes, which would smooth peaks and dips, are left out.", "A reflectance is a flat surface's at normal incidence, and the colour is that of its mirror reflection in daylight. They and ε are means over polarisations. The film is free-standing and has that mean ε, and the sunlight is AM1.5G. The sphere is far smaller than the wavelength, and a value for a range is a mean over photon energy.", "The lowest plasmon is taken as the first energy at which ε₁ rises through zero with an ε₂ under 2, or under 5 if that zero is sharp. The strongest peak of energy loss can lie far higher. Over 8 eV ε₁ often grazes zero, so the plasmon can be many eV wide, and another zero could have counted. Its energy hasn't been tested against measurement."], "structure": {"cell": {"a": 9.063, "c": 13.069}, "sites": [["Sr", "6c", 0, 0, 0.3417], ["Rh", "6c", 0, 0, 0.1055], ["Zn", "9d", 0.5, 0, 0.5], ["Zn", "18f", 0.278, 0, 0], ["Zn", "18h", 0.1621, 0.8379, 0.1793]], "relaxed_in": "r²SCAN", "starting_structure": "a calculated one from the Alexandria database"}, "values": {"unscreened_plasma_energy_of_free_electrons_eV": 3.81, "least_unscreened_plasma_energy_over_polarisations_eV": 3.44, "polarisation_of_plasmon_and_onset": "along c", "lowest_plasmon_eV": 12.2, "interband_onset_eV": null, "reflectance_percent": {"450 nm": 62, "550 nm": 64, "633 nm": 67, "650 nm": 67}, "permittivity_at_633_nm": {"ε1": -12, "ε2": 20}, "interband_ε2": {"0.5 eV": 126, "0.75 eV": 86, "1 eV": 57, "1.25 eV": 40, "1.5 eV": 26, "2 eV": 19, "3 eV": 11, "5 eV": 5.4}, "plasmonic_quality_−ε1/ε2_at_633_nm": 0.59, "colour_CIELAB": {"L*": 84, "a*": 1, "b*": 2, "C*": 3}, "sunlight_absorbed_by_an_opaque_piece_percent": 29, "daylight_through_a_10_nm_film_percent": 23, "width_of_hyperbolic_range_eV": 0.0, "absorption_of_a_small_sphere_in_water_um2_per_um3": {"400 to 700 nm": 16, "700 to 1350 nm": 3.3}, "mean_interband_ε2_from_800_to_2500_nm": 63}, "ground_state": {"method": "r²SCAN", "program": "dft", "energy_above_hull_meV_per_atom": 59, "magnetic_order": "none"}, "notes_on_the_results": {"notes": ["The free electrons' plasma energy is 3.81 eV (3.4 across c and 4.4 along c). The plasmon is given for light polarised along c, where the crystal conducts best. With the transitions between bands, the lowest plasmon lies at 12.20 eV, where that polarisation's ε₁ rises through zero and ε₂, with the free electrons' part, is 0.94.", "For light polarised along c, the ε₂ of the transitions between bands is already over 1 at 0.3 eV, the lowest energy that is looked at, so no onset is given. A clear window, in which it stays under 1 just above the plasmon, is looked for only where the plasmon lies under 5 eV.", "At 633 nm, depending on the polarisation, it reflects 66% across c and 70% along c, a contrast of 5 points by the unrounded values.", "The absorption of a small sphere of it in water has no strong, clear peak between 0.5 and 5 eV, but rises to 100 μm² per μm³ by 5 eV. The sphere's plasmon needs ε₁ near −3.5 and a small ε₂."]}, "run_times": {"this_property": ["r²SCAN single point with independent-particle optics (19 atoms, 200 k-points, 232 bands, k·p interpolation between the k-points): 2.8 min on 4 vCPUs (AMD EPYC)."]}}